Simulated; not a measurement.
{"formula": "TiMo8", "space_group": "I4/mmm", "property": "Bader charges", "method": {"name": "r²SCAN, with Bader's analysis of the density", "program": "our DFT code", "known_error": "In our tests on over 100 crystals, our DFT code's and VASP's mean charges of an element differed by 0.01 e in the median, and by about 0.3 e at most, in perchlorates, where our DFT code's match a calculation with all the electrons."}, "notes": ["Sites are numbered by element in the order of the structure's list, and are given only where an element's atoms differ by 0.05 e or more.", "A Bader charge is not an oxidation state: in a salt it's usually smaller, and in an alloy it also counts how the atoms share the space.", "Our own script averages the atoms' charges, and gives any maximum of the density on a bond between two like atoms of a non-metal or metalloid to those atoms.", "Electrons between the atoms, as in an electride, count as an atom's unless the density has a maximum there."], "structure": {"cell": {"a": 9.452, "c": 3.15}, "sites": [["Ti", "2a", 0, 0, 0], ["Mo", "8h", 0.3313, 0.3313, 0], ["Mo", "8i", 0.3326, 0, 0]], "relaxed_in": "r²SCAN", "starting_structure": "a calculated one from the Open Quantum Materials Database"}, "values": {"mean_charges_e": {"Ti": 1.19, "Mo": -0.15}, "charges_of_unlike_sites_e": {"Mo1": -0.24, "Mo2": -0.06}, "mean_basin_volumes_Å3": {"Ti": 10.1, "Mo": 16.3}}, "ground_state": {"method": "r²SCAN", "program": "our DFT code", "energy_above_hull_meV_per_atom": 0, "magnetic_order": "none"}, "run_times": {"this_property": ["Our DFT code, r²SCAN single point with Bader charges (9 atoms, 648 k-points): 28 s on 4 vCPUs (AMD EPYC)."]}}